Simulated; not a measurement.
{"material": "amorphous Hf₆₂Si₃₈ oxynitride with 41% N", "nominal_atomic_percent": {"Hf": 23.31, "N": 25.59, "O": 36.82, "Si": 14.29}, "how_its_cells_were_made": "The learned potential PET-MAD-S 1.6 cooled 6 melts of about 100 atoms (starting temperature 4100 to 4500 K) at 89 to 99 K/ps, with its pressure corrected to DFT's, to 45% of their starting temperature, and then to 300 K in a few ps. VASP, in r²SCAN+rVV10 without spin, then relaxed each glass's atoms and volume at 0 K. Springs kept the hot anions from pairing. So fast a quench leaves more disorder than a real glass has, and the composition may really crystallise or unmix.", "cell": "Number 3 of 6. One cell's values scatter about the glass's.", "atoms_in_the_cell": {"Hf": 24, "N": 26, "O": 37, "Si": 14}, "structure": {"method": "A learned potential's quench, last relaxed in r²SCAN+rVV10 by our DFT code.", "cubic_cell_side_angstrom": 10.69, "positions_angstrom": {"Hf": [[8.28, 2.21, 3.44], [10.67, 0.33, 1.65], [6.61, 0.48, 6.81], [1.18, 8.08, 2.2], [3.16, 10.01, 6.86], [6.9, 5.86, 0.7], [1.44, 7.48, 5.28], [6.73, 10.08, 2.67], [1.7, 5.02, 10.3], [9.02, 8.59, 10.61], [9.28, 5.84, 9.02], [5.01, 2.38, 3.93], [1.43, 8.43, 9.7], [4.31, 3.35, 7.15], [6.5, 6.01, 7.74], [8.7, 8.76, 7.71], [9.9, 5.39, 2.01], [4.86, 2.91, 0.24], [9.35, 1.17, 8.63], [0.65, 3.73, 7.17], [1.78, 1.59, 9.25], [8.89, 7.79, 3.56], [10.03, 10.48, 4.99], [6.88, 5.45, 4.27]], "N": [[8.65, 10.1, 9.31], [7.34, 7.71, 9.42], [4.96, 10.6, 7.83], [2.26, 8.82, 3.86], [7.81, 6.31, 2.5], [7.28, 4.88, 9.32], [2.47, 10.18, 8.88], [6.65, 4.42, 6.45], [9.96, 8.33, 5.73], [10.52, 1.35, 3.63], [1.32, 2.94, 5.32], [3.97, 5.45, 7.11], [2.68, 7.99, 6.92], [4.97, 9.53, 10.36], [10.27, 7.84, 8.94], [7.45, 2.13, 7.87], [0.25, 9.14, 0.65], [8.43, 6.66, 7.35], [3.3, 0.87, 4.28], [5.45, 7.37, 0.73], [5.41, 6.72, 5.19], [0.39, 1.85, 7.81], [8.54, 6.18, 4.87], [0.0, 6.83, 3.29], [2.51, 6.63, 9.38], [4.66, 9.62, 2.5]], "O": [[1.03, 6.22, 1.01], [6.62, 2.21, 10.56], [0.3, 4.86, 8.95], [2.53, 3.2, 0.27], [3.08, 1.61, 6.82], [2.45, 3.53, 8.36], [5.56, 1.78, 5.78], [4.62, 9.46, 5.19], [6.36, 1.35, 2.8], [0.13, 1.13, 10.31], [8.15, 9.18, 1.68], [6.86, 8.59, 4.03], [9.3, 4.05, 7.25], [5.26, 3.37, 8.87], [8.83, 2.87, 9.74], [9.09, 6.38, 0.29], [5.38, 4.61, 0.97], [10.32, 9.48, 3.17], [10.62, 3.81, 0.72], [8.86, 0.02, 6.76], [6.72, 3.56, 3.68], [1.31, 0.06, 5.87], [8.22, 4.01, 1.38], [8.42, 2.41, 5.42], [4.35, 4.09, 4.95], [8.12, 0.16, 4.07], [6.77, 8.94, 6.54], [4.95, 7.38, 8.51], [9.86, 3.85, 3.5], [3.84, 1.32, 9.98], [4.01, 2.46, 2.1], [1.61, 3.38, 2.76], [0.31, 5.89, 6.25], [9.03, 1.61, 1.46], [1.86, 0.96, 1.58], [2.69, 6.07, 4.68], [2.79, 8.38, 0.88]], "Si": [[4.05, 5.68, 5.41], [2.15, 1.45, 5.44], [4.18, 10.57, 9.33], [2.42, 2.45, 1.75], [3.56, 9.9, 3.79], [0.47, 2.91, 3.86], [9.22, 3.0, 0.61], [9.54, 6.63, 6.07], [3.41, 6.83, 7.98], [4.38, 8.67, 1.1], [5.87, 8.35, 5.29], [7.07, 3.13, 9.26], [7.94, 3.34, 6.65], [5.76, 8.07, 9.86]]}}, "density": {"method": "The volume that VASP's r²SCAN+rVV10 gave after the learned potential's quench.", "known_error": "It was 4% from the measured density (root mean square) in 45 oxide glasses and dense films.", "g_per_cm3": 7.66}, "thermal_conductivity": {"method": "Calculated by the harmonic theory of Allen and Feldman, in r²SCAN+rVV10 without spin, by our plane-wave PAW DFT code. That relaxed the cell's atoms again at its volume, to 0.003 eV/Å, and found its force constants by perturbation theory, at 500 eV and Γ. They were interpolated to 4×4×4 wavevectors, with the long-ranged forces of the Born charges. A mode's diffusivity sums its couplings to the others by the heat flux, and we gave that sum's delta function a Gaussian's standard deviation of 1.3 meV, which is four spacings of the lower half of the modes. The modes have Bose–Einstein statistics, and the structure is frozen at every temperature. Anharmonicity, the long free paths of sound waves, any electrons' heat and a film's interfaces are left out.", "known_error": "It usually reads low, and it failed its check on films. For about 55 bulk oxide glasses at room temperature, it gave a median 0.8 of the measured value, and 0.65 to 1.1 for eight in ten. About a quarter of those were measured as diffusivities, which we multiplied by our own heat capacities. For 19 oxide and nitride films the median was 0.8 too, but that range was 0.5 to 1.6, and it predicted the changes between one laboratory's films no better than assuming none. In–Zn and In–Ga–Zn oxides read 0.45 to 0.75, and no oxide of Hf or Zr could be checked. Other temperatures are nearly unchecked, and the cold values can be much lower still, as Si₃N₄'s was at 100 K.", "at_300_k_w_per_m_k": 0.718, "along_x_y_and_z_at_300_k_w_per_m_k": [0.694, 0.694, 0.766], "by_temperature_w_per_m_k": {"100 K": 0.346, "150 K": 0.478, "200 K": 0.581, "250 K": 0.659, "300 K": 0.718, "400 K": 0.795, "500 K": 0.841, "600 K": 0.87}}, "dielectric_response": {"method": "Perturbation theory in r²SCAN+rVV10 by our DFT code, on a shifted 2×2×2 mesh, with the ions' part from the harmonic modes at Γ. One soft mode can dominate that part in a cell.", "known_error": "These weren't themselves checked against measurements. In 356 oxide cells both constants were a median 2% above those of a method in VASP, whose static constant erred by about 25% against measured oxides. That one was 1.6 to 1.8 times too high for five of nine films with much La or Zr, and only 0.4 to 0.6 of the four highest measured constants, those of Nb₂O₅, SrTa₂O₆, LaLuO₃ and a bismuth borate.", "electronic_dielectric_constant": 4.79, "static_dielectric_constant": 20.0, "mean_born_charges_e": {"Hf": 4.77, "N": -2.87, "O": -2.4, "Si": 3.49}}, "run_times": ["r²SCAN+rVV10 relaxation, perturbation theory with a field and Allen–Feldman sums in our DFT code (101 atoms): 808 s on 16 vCPUs (AMD EPYC)."]}